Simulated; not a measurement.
{"formula": "K2CeCu2S4", "space_group": "C2/m", "property": "orbital make-up of the electronic states", "method": {"name": "r²SCAN, with Löwdin's projections of the states", "program": "our DFT code", "known_error": "In our tests on 61 crystals, our DFT code and VASP agreed within 0.05 eV on a centre and 1 point on a share nine times in ten, but another choice of orbitals often changes a share by 10 to 60% of itself, and typically moves a centre by 0.1 eV, or by 0.3 for an early metal's d and 0.7 for a metal's p."}, "notes": ["Our DFT code projects the states on free atoms' orbitals, made orthogonal by Löwdin's method, and our own script averages over energy, so counts and shares are approximate.", "A shell's centre is the mean energy of the middle 80% of its filled states, over all its element's atoms, and its marks are the means around their 10% and 90% points. Its count includes its share of the bonds, so a formally empty shell has one too.", "Energies are from the valence-band top, and states are counted down to −12 eV, or −17 for K 3p, Ce 5d and S 3p. A shell may have gaps between its marks, so its centre is a mean and needn't be a level. Weight in a distant band can pull a mark far out, and the centre too.", "The shares of the highest filled and the lowest empty state are means over any states that are degenerate with them. Those within 0.3 eV can differ, since a flatter band nearby can outweigh that state.", "The rest of the states lies in shells that aren't named, such as most elements' outer s, or in no orbital, as between the atoms. Most metals' empty p shells aren't projected on, so their neighbours' counts and shares take in part of that weight.", "The d shell of Ce is wide enough to take in part of the neighbours' states, so its weight in the filled states can be too high.", "These states are calculated without spin–orbit coupling, which would split Ce 4f.", "The remaining notes are on the crystal's structure and ground state.", "r²SCAN leaves the 4f electron of trivalent Ce at the Fermi level, which can make an insulator a metal. A partly filled 4f shell has several states in r²SCAN, and a calculation can end in one that is up to 0.1 eV per atom above the lowest.", "r²SCAN puts Cu's and Ag's filled d levels too high, so such a compound's gap is typically 0.6 to 1.1 eV too narrow, and can close."], "caution": "The crystal's structure or ground state is in some doubt; see the notes after the results.", "structure": {"cell": {"a": 14.415, "b": 3.968, "c": 7.553, "beta": 110.12}, "sites": [["K", "4i", 0.1363, 0, 0.563], ["Ce", "2a", 0, 0, 0], ["Cu", "4i", 0.3202, 0, 0.0141], ["S", "4i", 0.2014, 0, 0.1705], ["S", "4i", 0.4778, 0, 0.2353]], "relaxed_in": "r²SCAN", "starting_structure": "a calculated one from the Materials Project"}, "values": {"filled_shells": {"K 3p": {"electrons_per_atom": 6.0, "centre_eV": -14.25, "lower_mark_eV": -14.4, "upper_mark_eV": -14.0}, "Ce 5d": {"electrons_per_atom": 2.2, "centre_eV": null, "lower_mark_eV": null, "upper_mark_eV": -1.3}, "Ce 4f": {"electrons_per_atom": 1.0, "centre_eV": -1.3, "lower_mark_eV": -3.1, "upper_mark_eV": -0.4}, "Cu 3d": {"electrons_per_atom": 9.7, "centre_eV": -2.06, "lower_mark_eV": -3.7, "upper_mark_eV": -0.8}, "S 3p": {"electrons_per_atom": 4.9, "centre_eV": -3.07, "lower_mark_eV": -4.6, "upper_mark_eV": -0.9}}, "shares_within_0.3_eV_of_the_valence_band_top_percent": {"Cu 3d": 46, "S 3p": 41, "Ce 4f": 8, "Ce 5d": 2, "the rest": 2}, "shares_within_0.3_eV_of_the_conduction_band_bottom_percent": {"Ce 4f": 96, "S 3p": 2, "Ce 5d": 1, "Cu 3d": 1, "the rest": 1}, "shares_of_the_highest_filled_state_percent": {"Cu 3d": 41, "S 3p": 41, "Ce 4f": 17, "the rest": 1}, "shares_of_the_lowest_empty_state_percent": {"Ce 4f": 99, "the rest": 1}}, "ground_state": {"method": "r²SCAN", "program": "our DFT code", "energy_above_hull_meV_per_atom": 0, "magnetic_order": "none"}, "notes_on_the_results": {"notes": ["Part of Ce 5d lies far down, among the s bands, which pull its lower mark down to −12.7 eV, and can pull its centre too, which comes out at −4.34 eV, so neither is given as a value.", "The highest energy at which K 3p holds most of the states is −14.11 eV, and the next band begins 0.55 eV above that.", "The remaining notes are on the crystal's structure and ground state.", "Its Ce comes out tetravalent, with no moment, which is doubtful in a compound without N, O, F or Cl: in our tests Ce was trivalent in all 30 such compounds that had a gap and a measured structure, though most of their formulas ask for that. So the real crystal, if it exists, may have moments on Ce, and then a narrower gap or none, whatever the method's usual error."]}, "run_times": {"this_property": ["Our DFT code, r²SCAN single point with density of states (9 atoms, 256 k-points, 1,800-point k-mesh for the density of states): 61 s on 16 vCPUs (Intel Xeon)."]}}